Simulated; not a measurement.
{"formula": "YCuSe2", "space_group": "C2/m", "property": "point defect", "of": {"defect": "Br on Se's site", "site": ["Se", "4i", 0.3805, 0, 0.7058]}, "method": {"name": "HSE06 supercell at one k-point, with the atoms held where r²SCAN left them after a search in PBEsol, and corrected for its size", "program": "VASP 6.6.1, with our DFT code for the band gap and the permittivities, and pydefect 0.10.1 for the correction"}, "notes": ["Charges from +1 to −1 were calculated, in a supercell of 48 atoms whose images lie 9.6 Å apart. There, at one mean-value k-point, away from Γ, VASP relaxed eleven defect structures with PBEsol, and then, with r²SCAN, the best at each charge that the defect held. A relaxation stops, often at its first step in the second functional, once it is predicted to gain under 4 meV more in the first or 8 meV in the second, and that gain is counted. One that runs out of steps may have up to 50 meV left. The size correction (after Kumagai and Oba) uses a static permittivity of 11.2 to 15.9 by axis. Of two sites it is on the one that is lowest at a charge of +1, by 0.07 eV in PBEsol. Its other charges were started only there, and on another site its levels may differ.", "Only the nearest neighbours are listed, so longer bonds may be left out.", "A shallow level's depth isn't the hybrid's own, since the model takes its mass and permittivity from the study in r²SCAN.", "The remaining notes are on the crystal's structure and ground state.", "r²SCAN puts Cu's and Ag's filled d levels too high, so such a compound's gap is typically 0.6 to 1.1 eV too narrow, and can close."], "caution": "Some of these results are doubtful; see the notes after them.", "structure": {"cell": {"a": 14.556, "b": 4.07, "c": 7.088, "beta": 117.98}, "sites": [["Y", "4i", 0.2496, 0, 0.255], ["Cu", "4i", 0.0642, 0, 0.4056], ["Se", "4i", 0.1267, 0, 0.7954], ["Se", "4i", 0.3805, 0, 0.7058]], "relaxed_in": "r²SCAN", "starting_structure": "a guess, made by putting other elements into another crystal's structure, and relaxing or resizing it with learned potentials"}, "values": {"host_band_gap_eV": 1.97, "stable_charges": [1, 0], "transition_levels": [{"charges": "+1/0", "above_valence_band_eV": 1.91, "below_conduction_band_eV": 0.06, "kind": "shallow donor"}]}, "ground_state": {"method": "r²SCAN", "program": "our DFT code", "energy_above_hull_meV_per_atom": 3, "magnetic_order": "none"}, "notes_on_the_results": {"notes": ["VASP then ran HSE06 on two of the defect's structures and on the perfect cell, with the atoms held. Those are the states that were stable in r²SCAN or might become so, and the hybrid hasn't tested any other charge. The valence-band top is the perfect cell's highest level, moved by r²SCAN's step from its k-point to the true top, and the gap of 2.0 eV is HSE06's by our DFT code.", "As the Fermi level rises through the gap, the defect's charge goes from +1 to 0. (+1/0) is shallow: no deeper state of its electron was found, and a hydrogen-like model with a calculated band mass of 0.93 free-electron masses binds it by roughly 0.063 eV. No negative state was found to be stable in the gap.", "Counting from the valence-band top, the study from r²SCAN's energies, in the same gap, has (+1/0) shallow, about 0.063 eV from the conduction-band bottom by a hydrogen-like model.", "At a charge of +1, it has 3 Y at 2.96 Å and 2 Cu at 3.20 to 3.23 Å, where Se had 2 Cu at 2.45 Å and 3 Y at 2.85 to 2.88 Å, and 2 Cu atoms have moved 0.7 Å away from the defect's site.", "In HSE06 some of the charge is in a band at a charge of 0, so that state is left out.", "At a charge of −1 the extra electrons spread widely from each of the search's usual starting structures that settled in PBEsol, whose conduction band lies too low. So four distorted starting structures were relaxed again at a k-point where that band lies 0.23 eV higher. The lowest structure that kept those electrons localised gave no such state back at the usual k-point, with its atoms held. A DX centre isn't ruled out.", "These further numbers aren't settled. A state at a charge of 0 isn't counted, since some of the charge is in a band. If it is counted, then by HSE06's own states, at +1 and 0, (+1/0) lies 0.10 eV below the conduction-band bottom. The energy of so spread an electron depends on the cell. At its one k-point, the perfect crystal's lowest empty level lies 0.20 eV above the conduction-band bottom, and the electron gains up to 0.12 eV by exchange with itself."], "on_the_method": {"known_error": "Twenty donors' levels were 0.13 eV from measured ones on average, but the eight deeper than 0.1 eV were 0.3 off and the worst 1.2."}}, "run_times": {"this_property": ["Our DFT code, r²SCAN single point (8 atoms, 48 k-points): 8 s on 4 vCPUs (Intel Xeon).", "Our DFT code, HSE06 single point with band energies (8 atoms, 108 k-points, bands at 2 k-points): 66 s on 16 vCPUs (AMD EPYC).", "Our DFT code, r²SCAN single point with band energies (8 atoms, 108 k-points, bands at 4 k-points): 11 s on 4 vCPUs (Intel Xeon).", "Our DFT code, r²SCAN DFPT Γ-point phonons, permittivity and Born charges with their ground state (8 atoms, 135 k-points, further k-points of its own for the field's response): 59 s on 16 vCPUs (AMD EPYC).", "pydefect, finite-size charge corrections, 12 runs: 2 s each on 4 vCPUs, summing to 24 s.", "Its runs, timed or not, include those on the perfect crystal, and the semilocal search for the defect's structures."]}}